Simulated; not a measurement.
{"formula": "NaAg2Be2F7", "space_group": "R32", "property": "Bader charges", "method": {"name": "r²SCAN, with Bader's analysis of the density", "program": "our DFT code", "known_error": "In our tests on over 100 crystals, our DFT code's and VASP's mean charges of an element differed by 0.01 e in the median, and by about 0.3 e at most, in perchlorates, where our DFT code's match a calculation with all the electrons."}, "notes": ["A Bader charge is not an oxidation state: in a salt it's usually smaller, and in an alloy it also counts how the atoms share the space.", "Our own script averages the atoms' charges, and gives any maximum of the density on a bond between two like atoms of a non-metal or metalloid to those atoms.", "The remaining notes are on the crystal's structure and ground state.", "r²SCAN puts Cu's and Ag's filled d levels too high, so such a compound's gap is typically 1 to 2 eV too narrow, and can close."], "values": {"mean_charges_e": {"Na": 0.92, "Ag": 0.77, "Be": 1.78, "F": -0.86}, "mean_basin_volumes_Å3": {"Na": 8.4, "Ag": 17.1, "Be": 1.3, "F": 14.6}}, "structure": {"cell": {"a": 4.993, "c": 20.612}, "sites": [["Na", "3a", 0, 0, 0], ["Ag", "6c", 0, 0, 0.1771], ["Be", "6c", 0, 0, 0.4224], ["F", "3b", 0, 0, 0.5], ["F", "18f", 0.0152, 0.3077, 0.5922]], "relaxed_in": "r²SCAN", "starting_structure": "a calculated one from the Alexandria database"}, "ground_state": {"method": "r²SCAN", "program": "our DFT code", "energy_above_hull_meV_per_atom": 44, "magnetic_order": "none"}, "run_times": {"this_property": ["Our DFT code, r²SCAN single point with Bader charges (12 atoms, 320 k-points): 20 s on 4 vCPUs (Intel Xeon)."]}}